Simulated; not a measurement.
{"formula": "NbRhB3", "space_group": "Cmcm", "property": "relaxed structure and formation energy", "method": {"name": "r²SCAN", "program": "dft", "known_error": "On alloys and other crystals with few anions or none in our tests, it missed measured formation enthalpies by 0.05 eV per atom and volumes by 1.5% on average. Its competing phases and elements may have used any of our builds. Put on one zero, their energies agreed within 0.13 meV per atom in nine of ten, but about one magnetic run in fifty ended in another state."}, "notes": ["A learned potential took the relaxation's first steps, and DFT finished it. No distortion of lower symmetry was looked for, except any that an order of spins or orbitals brings, so the crystal may be unstable against one.", "The hull is built from a list of measured and predicted phases of these elements, in the same method. Most of those were relaxed by a learned potential and then loosely by DFT, which in a few left the potential's cell as it was.", "In our tests the cohesive energies of 22 transition metals missed by 0.4 eV per atom on average, and a compound carries its elements' errors in proportion.", "The states at the Fermi level are averaged over about 0.1 eV.", "A label such as B1 counts that element's sites, in the structure's order.", "The formation energy is relative to bcc Nb, fcc Rh and α-rhombohedral B.", "Our list of phases has no other structure of this formula, so none was compared."], "values": {"formation_energy_eV_per_atom": -0.637, "energy_above_hull_meV_per_atom": 0, "cohesive_energy_eV_per_atom": 6.73, "band_gap_eV": 0.0, "states_at_fermi_level_per_eV_per_atom": 0.23, "unenhanced_sommerfeld_coefficient_mJ_per_K2_per_mol_of_atoms": 0.54, "density_g_per_cm3": 8.05, "volume_Å3_per_atom": 9.42, "magnetic_order": "none", "dimensions_of_bonding": 3, "is_polar": false, "nearest_neighbours_Å": {"B–B": 1.81, "Rh–B": 2.19, "Nb–B": 2.44}, "neighbours": {"Nb": "12 B (6 at 2.44, 4 at 2.45 and 2 at 2.51 Å), 2 Rh at 2.85 Å and 6 Nb (2 at 3.11, 2 at 3.13 and 2 at 3.29 Å)", "Rh": "7 B (3 at 2.19 and 4 at 2.32 Å), 6 Rh (4 at 2.84 and 2 at 3.13 Å) and 2 Nb at 2.85 Å", "B1": "3 B (1 at 1.82 and 2 at 1.84 Å), 2 Rh at 2.19 Å and 4 Nb at 2.45 Å", "B2": "3 B (2 at 1.81 and 1 at 1.82 Å) and 6 Nb at 2.44 Å", "B3": "2 B at 1.84 Å (116° apart), 5 Rh (1 at 2.19 and 4 at 2.32 Å) and 2 Nb at 2.51 Å"}, "lowest_mixture_of_other_formulas": [{"formula": "RhB", "space_group": "P6_3/mmc", "share_of_atoms": 0.4, "formation_energy_eV_per_atom": -0.435, "structure_is_from": "the Materials Project"}, {"formula": "Nb5B12", "space_group": "R-3m", "share_of_atoms": 0.378, "formation_energy_eV_per_atom": -0.719, "structure_is_from": "our own calculations"}, {"formula": "Nb2B3", "space_group": "Cmcm", "share_of_atoms": 0.222, "formation_energy_eV_per_atom": -0.819, "structure_is_from": "the Materials Project"}], "energy_above_that_mixture_meV_per_atom": -10}, "structure": {"cell": {"a": 3.291, "b": 18.32, "c": 3.125}, "sites": [["Nb", "4c", 0, 0.0735, 0.25], ["Rh", "4c", 0, 0.7966, 0.25], ["B", "4c", 0, 0.3759, 0.25], ["B", "4c", 0, 0.4753, 0.25], ["B", "4c", 0, 0.6771, 0.25]], "relaxed_in": "r²SCAN", "before_relaxation": {"source": "a guess, made by putting other elements into another crystal's structure, and relaxing or resizing it with learned potentials", "space_group": "Cmcm", "cell": {"a": 3.299, "b": 18.194, "c": 3.122}, "sites": [["Nb", "4c", 0, 0.0733, 0.25], ["Rh", "4c", 0, 0.7962, 0.25], ["B", "4c", 0, 0.3761, 0.25], ["B", "4c", 0, 0.4752, 0.25], ["B", "4c", 0, 0.676, 0.25]]}}, "notes_on_the_results": {"notes": ["The relaxed crystal is itself among the listed phases, one built by analogy with a form of VCoB₃.", "No lower state came from starting with parallel spins."]}, "run_times": {"relaxation_and_ground_state": ["The learned potential PET-MAD, first guess at the structure, which DFT may not use (10 atoms): 12 s on 4 vCPUs (AMD EPYC).", "r²SCAN single point, 5 runs (10 atoms): from 9 s (336 k-points, light settings) to 16 s (900 k-points) on 4 vCPUs (AMD EPYC), summing to 62 s.", "r²SCAN relaxation (10 atoms, 384 k-points, 6 steps): 10 s on 16 vCPUs (AMD EPYC).", "r²SCAN single point with band energies (10 atoms, 528 k-points, bands at 394 k-points): 8 s on 16 vCPUs (AMD EPYC).", "Together these used 9.7 vCPU-minutes."]}}